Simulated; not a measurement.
{"formula": "SiC", "space_group": "F-43m", "property": "a dopant's or impurity's charge states, levels and formation energy", "of": {"defect": "Ir on Si's site"}, "series": ["Guests on Si's site in SiC (F-43m)", "Ir on Si's site in different crystals"], "results": {"r²SCAN": {"method": {"name": "r²SCAN supercell at one k-point, searched from several starting structures in PBEsol, corrected for its size, and set against HSE06's band edges, with the energies of the states that are stable or nearly so from a larger supercell of 144 atoms", "program": "VASP 6.6.1 for the supercells and the alignment of the band edges, and our DFT code for the host's permittivities, gap in HSE06 and competing phases, with our own scripts for the search, the relaxations and the size correction", "known_error": "As it's run here, against 33 measured levels of 4d and 5d metals on a site (21 in Si or Ge), this method was 0.18 eV off on average, or 14% of the gap (35% at worst), and mostly too high, where guessing mid-gap is 26% off. Any that it didn't find in the gap (5) count as at its edge. That passed our mark. The tests of the method as it's run here weren't blind: the calculation, and our rules for which values count, were refined after results on those cases had been seen, though nothing was fitted to them. Formation energies were checked only for 8 interstitial 3d metals in Si, and were 0.43 eV (16%) from measured ones on average, and mostly too low.", "formation_energies": "They are VASP's, all lowered by 0.09 eV, which is our DFT code's difference from it on single points at a charge of +1, each with its own elements. That is because VASP's PAW files here are lighter."}, "values": {"host_band_gap_in_HSE06_eV": 2.23, "stable_charges": [2, 1, 0], "transition_levels": [{"charges": "+2/+1", "above_valence_band_eV": 0.01, "below_conduction_band_eV": 2.21}, {"charges": "+1/0", "above_valence_band_eV": 2.0, "below_conduction_band_eV": 0.22}], "formation_energy_with_fermi_level_at_valence_band_top_eV": {"+2": 2.99, "+1": 3.0, "0": 5.01, "-1": 7.39, "-2": 10.28}, "formation_energy_with_fermi_level_in_mid_gap_eV": 4.12, "growth_for_these_energies": {"favours_the_defect": "most", "chemical_potentials_from_elements_at_0_K_eV": {"Ir": -0.87, "Si": -0.59}, "in_equilibrium_with": ["elemental C", "solid Ir₄Si₅ from the Materials Project"]}, "unpaired_electrons": {"+2": 1, "+1": 0, "0": 1}, "capture_of_a_carrier": {"charge_before": 0, "captures": "hole", "zero_phonon_line_eV": 2.0, "relaxation_energy_eV": 0.26, "mean_phonon_energy_meV": 86, "huang_rhys_factor": 3.1, "classical_barrier_to_nonradiative_capture_eV": 2.88, "emission_peak_if_radiative_eV": 1.74, "emission_width_at_300_K_eV": 0.37}}, "bader_charges": {"method": "Bader's partition of r²SCAN's density in our DFT code, on VASP's structures and spins, in units of e. They are usually much smaller than formal charges.", "by_the_cell's_charge": {"+2": {"guest": 0.74, "atom_that_it_replaces": 2.89, "nearest_neighbours": [{"element": "C", "count": 4, "mean_charge": -2.1, "in_the_perfect_crystal": -2.89}]}, "+1": {"guest": 0.65, "atom_that_it_replaces": 2.89, "nearest_neighbours": [{"element": "C", "count": 4, "mean_charge": -2.18, "in_the_perfect_crystal": -2.89}]}, "0": {"guest": 0.55, "atom_that_it_replaces": 2.89, "nearest_neighbours": [{"element": "C", "count": 4, "mean_charge": -2.3, "in_the_perfect_crystal": -2.89}]}}}, "second_code": {"method": "Our DFT code repeated the stable states in r²SCAN as single points on VASP's structures and spins, with its own PAW files and its own energies of the elements. It then searched each for a lower electronic state, with the spin free and the atoms held. The structures, the band edges, any change in a larger supercell and any hydrogen-like estimate are taken from the first calculation, so those aren't checked.", "levels_above_valence_band": {"(+2/+1)": {"VASP_eV": 0.01, "dft_eV": 0.05, "difference_as_percent_of_the_gap": 1.4}, "(+1/0)": {"VASP_eV": 2.0, "dft_eV": 2.02, "difference_as_percent_of_the_gap": 1.0}}, "formation_energy_from_the_elements_in_mid_gap": {"VASP_eV": 3.93, "dft_eV": 3.83, "difference_as_percent": -2.4}, "search_by_charge": {"+2": "It found no state more than 0.05 eV lower.", "+1": "It found no state more than 0.05 eV lower.", "0": "It found no state more than 0.05 eV lower."}}, "g0w0": {"method": "Our DFT code ran G₀W₀ from r²SCAN, without spin–orbit coupling, on the host's own cell, with a k-mesh of 6×6×6, and on the defect's closed shells, with the supercell's 72 sites and one k-point. A closed shell's quasiparticle gives the level with the atoms held, and our own code corrects that for the cell's size, taking its charge as a point. VASP's energy of the relaxation that follows is added where an electron leaves, and subtracted where one arrives. A level that takes several electrons at once is the mean of its steps. These levels weren't converged in the cell's size or checked against measurements, and a d or f level can depend strongly on the functional from which G₀W₀ starts.", "host's_gap_eV": 2.59, "levels": {"(+2/+1)": {"r²SCAN's_level_as_percent_of_HSE06's_gap": 1, "G₀W₀'s_level_above_its_valence_band_eV": -0.18, "as_percent_of_its_gap": -7, "steps": [{"from_charge": 1, "to_charge": 2, "G₀W₀'s_level_with_the_atoms_held_eV": -0.42, "r²SCAN's_relaxation_energy_eV": 0.11, "change_in_a_larger_supercell_eV": 0.13}]}, "(+1/0)": {"r²SCAN's_level_as_percent_of_HSE06's_gap": 90, "G₀W₀'s_level_above_its_valence_band_eV": 1.98, "as_percent_of_its_gap": 76, "steps": [{"from_charge": 1, "to_charge": 0, "G₀W₀'s_level_with_the_atoms_held_eV": 2.17, "r²SCAN's_relaxation_energy_eV": 0.25, "change_in_a_larger_supercell_eV": 0.07}]}}}}, "HSE06": {"method": {"name": "HSE06 supercell at one k-point, with the atoms relaxed from where r²SCAN left them after a search in PBEsol, and corrected for its size, with r²SCAN's changes of energy in a larger supercell of 144 atoms", "program": "Our DFT code, after the semilocal runs in VASP 6.6.1, with our own scripts for the search, the relaxations and the size correction", "known_error": "As it's run here, against 33 measured levels of 4d and 5d metals on a site (21 in Si or Ge), this method was 0.12 eV off on average, or 10% of the gap (32% at worst), and mostly too high, where guessing mid-gap is 26% off. Any that it didn't find in the gap (6) count as at its edge. That passed our mark. The tests of the method as it's run here weren't blind: the calculation, and our rules for which values count, were refined after results on those cases had been seen, though nothing was fitted to them."}, "values": {"host_band_gap_eV": 2.23, "stable_charges": [1, 0], "transition_levels": [{"charges": "+1/0", "above_valence_band_eV": 1.86, "below_conduction_band_eV": 0.37}], "capture_of_a_carrier": {"charge_before": 0, "captures": "hole", "zero_phonon_line_eV": 1.86, "relaxation_energy_eV": 0.29, "mean_phonon_energy_meV": 87, "huang_rhys_factor": 3.3, "classical_barrier_to_nonradiative_capture_eV": 2.16, "emission_peak_if_radiative_eV": 1.57, "emission_width_at_300_K_eV": 0.39}}}, "DD-RSH-CAM": {"method": {"name": "DD-RSH-CAM supercell at one k-point, with the atoms relaxed from where r²SCAN left them after a search in PBEsol, and corrected for its size, with r²SCAN's changes of energy in a larger supercell of 144 atoms", "program": "Our DFT code, after the semilocal runs in VASP 6.6.1, with our own scripts for the search, the relaxations and the size correction", "known_error": "As it's run here, against 31 measured levels of 4d and 5d metals on a site (21 in Si or Ge), this method was 0.17 eV off on average, or 13% of the gap (32% at worst), and mostly too high, where guessing mid-gap is 25% off. Any that it didn't find in the gap (6) count as at its edge. That passed our mark. It gave no value for 2 more. The tests of the method as it's run here weren't blind: the calculation, and our rules for which values count, were refined after results on those cases had been seen, though nothing was fitted to them."}, "values": {"host_band_gap_eV": 2.44, "stable_charges": [1, 0, -1], "transition_levels": [{"charges": "+1/0", "above_valence_band_eV": 2.01, "below_conduction_band_eV": 0.43}, {"charges": "0/-1", "above_valence_band_eV": 2.39, "below_conduction_band_eV": 0.05}], "capture_of_a_carrier": {"charge_before": 0, "captures": "hole", "zero_phonon_line_eV": 2.01, "relaxation_energy_eV": 0.27, "mean_phonon_energy_meV": 87, "huang_rhys_factor": 3.1, "classical_barrier_to_nonradiative_capture_eV": 2.81, "emission_peak_if_radiative_eV": 1.74, "emission_width_at_300_K_eV": 0.37}}}}, "agreement": "The functionals r²SCAN, HSE06 and DD-RSH-CAM agree that this defect can turn positive (a donor level), but not on whether it can also turn negative (an acceptor level): in r²SCAN it is stable at a charge of +2, +1 and 0; in HSE06 at +1 and 0; in DD-RSH-CAM at +1, 0 and −1. A level counts here however deep it is, and needn't dope the crystal. The one level that can be compared is (+1/0): r²SCAN, HSE06 and DD-RSH-CAM put it 90%, 83% and 82% of the way up their gaps, and differ by 8% of the gap. These results aren't independent: the hybrids start from r²SCAN's structures and spins, or from each other's, and try no other charge, and r²SCAN takes HSE06's band edges.", "formation_energy_from_the_elements_in_mid_gap": {"about": "The guest comes from its element at 0 K, and any atom that it replaces returns to its own, so no compound limits their chemical potentials. The Fermi level is in the middle of HSE06's gap, and each method has its own lowest charge there. The elements have r²SCAN's structures and magnetic orders in each method, but for weak moments and moves worth under 0.05 eV, and any change that r²SCAN found in a larger supercell is added in each. Unless it's noted otherwise, the r²SCAN and rev-vdW-DF2 values are VASP's, shifted by our DFT code's difference from it on single points in r²SCAN. The HSE06 value comes from the same code and supercells as its levels, with no dispersion forces. The rev-vdW-DF2 value comes from single points in VASP on r²SCAN's structures and spins, at each charge within 0.5 eV of the lowest in r²SCAN. HSE06's and rev-vdW-DF2's formation energies haven't been checked against measurements. HSE06's value rests on elemental Ir, and a hybrid is poorly suited to a metal with partly filled d bands.", "r²SCAN": {"program": "VASP, shifted towards our DFT code", "charge": 1, "energy_eV": 3.83}, "HSE06": {"program": "our DFT code", "charge": 1, "energy_eV": 3.92, "by_charge_with_fermi_level_at_valence_band_top_eV": {"+1": 2.81, "0": 4.67}}, "rev-vdW-DF2": {"program": "VASP, shifted towards our DFT code", "charge": 1, "energy_eV": 3.88}, "agreement": {"on_the_sign": "they agree", "spread_eV": 0.09, "spread_as_percent_of_the_mean_size": 2}}, "explaining_quantities": {"about": "These are for the first supercell, and the charges that came out stable, except those whose energy is only an estimate. Each functional relaxes from the last one's structure, and stops once it's predicted to gain under 8 meV more (16 in r²SCAN, after its first step), so distances may be a few hundredths of an Å off its own minimum, or still the last one's. One k-point can split bonds that should be equal, by as much as 6% for a soft centre in a narrow gap, and so a splitting of that size doesn't show a real distortion. A guest's move off its site may be false too. Orbitals are Kohn–Sham ones at the supercell's one k-point, which misses the band edges, and count from that functional's own valence-band top with no correction for the cell's charge, so they aren't transition levels. The nearest atoms needn't all be bonded.", "host_band_edges_on_r²SCAN's_structure_with_the_mean_potentials_aligned": {"r²SCAN": {"valence_band_top_eV": 0.0, "conduction_band_bottom_eV": 1.72}, "HSE06": {"valence_band_top_eV": -0.49, "conduction_band_bottom_eV": 1.74}}, "host_static_permittivity_in_r²SCAN_principal_values": [9.9, 9.9, 9.9], "r²SCAN": {"moments_and_shares": "within VASP's atomic spheres", "nearest_atoms_of_the_replaced_atom_Å": {"C": [1.89, 1.89, 1.89, 1.89]}, "by_charge": {"+2": {"no_atom_moved_in_this_functional": true, "nearest_atoms_Å": {"C": [1.96, 1.96, 1.96, 1.97]}, "guest_off_its_site_Å": 0.01, "largest_move_of_a_host_atom_Å": 0.08, "the_cell's_moment_μB": 1, "moment_on_the_guest_μB": 0.29, "highest_filled_orbital": {"eV": -0.31, "percent_on_the_guest": 10}, "lowest_empty_orbital": {"eV": -0.09, "percent_on_the_guest": 39}}, "+1": {"nearest_atoms_Å": {"C": [1.99, 1.99, 1.99, 1.99]}, "guest_off_its_site_Å": 0.01, "largest_move_of_a_host_atom_Å": 0.11, "the_cell's_moment_μB": 0, "highest_filled_orbital": {"eV": -0.1, "percent_on_the_guest": 43}, "lowest_empty_orbital": {"eV": 1.71, "percent_on_the_guest": 48}}, "0": {"nearest_atoms_Å": {"C": [2.01, 2.02, 2.02, 2.02]}, "guest_off_its_site_Å": 0.01, "largest_move_of_a_host_atom_Å": 0.14, "the_cell's_moment_μB": 1, "moment_on_the_guest_μB": 0.32, "highest_filled_orbital": {"eV": 1.54, "percent_on_the_guest": 49}, "lowest_empty_orbital": {"eV": 1.86, "percent_on_the_guest": 50}}}}, "HSE06": {"moments_and_shares": "Hirshfeld's and Voronoi's, in our DFT code", "nearest_atoms_of_the_replaced_atom_Å": {"C": [1.89, 1.89, 1.89, 1.89]}, "by_charge": {"+1": {"nearest_atoms_Å": {"C": [1.97, 1.97, 1.97, 1.97]}, "guest_off_its_site_Å": 0.01, "largest_move_of_a_host_atom_Å": 0.09, "the_cell's_moment_μB": 0, "highest_filled_orbital": {"eV": -0.18, "percent_on_the_guest": 18}, "lowest_empty_orbital": {"eV": 2.33, "percent_on_the_guest": 21}}, "0": {"nearest_atoms_Å": {"C": [1.99, 1.99, 1.99, 1.99]}, "guest_off_its_site_Å": 0.01, "largest_move_of_a_host_atom_Å": 0.12, "the_cell's_moment_μB": 1, "moment_on_the_guest_μB": 0.35, "highest_filled_orbital": {"eV": 1.6, "percent_on_the_guest": 26}, "lowest_empty_orbital": {"eV": 2.48, "percent_on_the_guest": 23}}}}, "DD-RSH-CAM": {"moments_and_shares": "Hirshfeld's and Voronoi's, in our DFT code", "nearest_atoms_of_the_replaced_atom_Å": {"C": [1.89, 1.89, 1.89, 1.89]}, "by_charge": {"+1": {"nearest_atoms_Å": {"C": [1.96, 1.97, 1.97, 1.97]}, "guest_off_its_site_Å": 0.01, "largest_move_of_a_host_atom_Å": 0.09, "the_cell's_moment_μB": 0, "highest_filled_orbital": {"eV": -0.24, "percent_on_the_guest": 10}, "lowest_empty_orbital": {"eV": 2.62, "percent_on_the_guest": 20}}, "0": {"nearest_atoms_Å": {"C": [2.0, 2.0, 2.0, 2.0]}, "guest_off_its_site_Å": 0.01, "largest_move_of_a_host_atom_Å": 0.12, "the_cell's_moment_μB": 1, "moment_on_the_guest_μB": 0.36, "highest_filled_orbital": {"eV": 1.61, "percent_on_the_guest": 24}, "lowest_empty_orbital": {"eV": 2.78, "percent_on_the_guest": 22}}, "-1": {"nearest_atoms_Å": {"C": [2.01, 2.02, 2.02, 2.03]}, "guest_off_its_site_Å": 0.01, "largest_move_of_a_host_atom_Å": 0.14, "the_cell's_moment_μB": 2, "moment_on_the_guest_μB": 0.72, "highest_filled_orbital": {"eV": 1.75, "percent_on_the_guest": 26}, "lowest_empty_orbital": {"eV": 2.88, "percent_on_the_guest": 21}}}}}, "structure": {"host": {"relaxed_in": "r²SCAN", "relaxed_by": "our DFT code", "cell": {"a": 4.357}, "sites": [["Si", "4a", 0, 0, 0], ["C", "4c", 0.25, 0.25, 0.25]], "starting_structure": "a measured one from the Crystallography Open Database"}, "defect_in_r²SCAN": {"supercell_vectors_Å": [[0.0, -4.357, 8.713], [8.713, 0.0, 4.357], [-4.357, 8.713, 0.0]], "the_16_nearest_atoms_from_the_guest_by_charge_Å": {"+2": [["C", 1.14, -1.12, -1.13], ["C", -1.14, -1.12, 1.14], ["C", 1.14, 1.12, 1.14], ["C", -1.15, 1.12, -1.14], ["Si", 2.2, 2.21, -0.03], ["Si", -0.03, 2.2, 2.21], ["Si", 2.2, 0.02, -2.22], ["Si", 0.02, 2.21, -2.21], ["Si", -0.04, -2.21, -2.21], ["Si", -2.21, 2.21, 0.03], ["Si", 0.02, -2.21, 2.21], ["Si", 2.2, -2.22, 0.03], ["Si", 2.21, -0.03, 2.21], ["Si", -2.22, 0.03, 2.21], ["Si", -2.21, -2.22, -0.03], ["Si", -2.22, -0.03, -2.21]], "+1": [["C", 1.14, -1.15, -1.15], ["C", -1.15, -1.15, 1.15], ["C", 1.15, 1.15, 1.15], ["C", -1.16, 1.15, -1.15], ["Si", 2.2, 2.2, -0.02], ["Si", -0.02, 2.2, 2.21], ["Si", 2.2, 0.01, -2.21], ["Si", 2.21, -0.02, 2.21], ["Si", -2.21, 0.02, 2.2], ["Si", 0.01, 2.2, -2.21], ["Si", -2.21, 2.21, 0.02], ["Si", 2.2, -2.22, 0.02], ["Si", 0.02, -2.21, 2.21], ["Si", -0.03, -2.21, -2.21], ["Si", -2.21, -0.02, -2.21], ["Si", -2.21, -2.21, -0.02]], "0": [["C", -1.2, -1.13, 1.15], ["C", 1.19, 1.16, 1.14], ["C", 1.2, -1.14, -1.15], ["C", -1.2, 1.15, -1.14], ["Si", 0.0, -2.18, 2.19], ["Si", -0.01, -2.19, -2.19], ["Si", 0.0, 2.19, 2.19], ["Si", 0.0, 2.19, -2.19], ["Si", 2.21, 0.0, 2.19], ["Si", 2.21, 2.2, -0.01], ["Si", 2.21, -2.2, 0.01], ["Si", 2.21, 0.01, -2.2], ["Si", -2.22, -2.19, -0.01], ["Si", -2.22, 0.02, 2.19], ["Si", -2.22, 0.0, -2.19], ["Si", -2.22, 2.2, 0.01]]}}}, "notes": {"on all the methods": ["Charges from +3 to −3 were calculated, in a supercell of 72 atoms whose images lie 9.7 Å apart. There, at one mean-value k-point, away from Γ, VASP relaxed 41 defect structures with PBEsol, and then, with r²SCAN, the best at each charge that the defect held. A relaxation stops, often at its first step in the second functional, once it is predicted to gain under 4 meV more in the first or 8 meV in the second (16 after its first step), and that gain is counted. One that runs out of steps may have up to 50 meV left. The size correction (after Kumagai and Oba) uses a static permittivity of 9.9. Of the structures in PBEsol, 16 began from random distortions, at charges of +2, +1, 0 and −1. Where PBEsol left other forms near the best there, the lowest few were relaxed in r²SCAN too. That stage found no clearly lower state that is counted.", "Only the nearest neighbours are listed, so longer bonds may be left out.", "Every value leaves out spin–orbit coupling, which in r²SCAN hardly changes the host's gap. It is strong in the 5d shell of Ir, so any level or spin that involves that shell is less sure.", "The host was relaxed with its symmetry kept. On a coarser k-mesh that both codes took, VASP's gap with the supercell's PAW files differs from our DFT code's in HSE06 by +0.004 eV (+0.2%), and in DD-RSH-CAM by +0.025 eV (+1.0%).", "DD-RSH-CAM's share of exact exchange comes from the electronic permittivity in r²SCAN, and wasn't made self-consistent. Fitted to the screening in the random-phase approximation on r²SCAN's bands, its inverse range is 1.45 Å⁻¹.", "The search can still miss a lower structure. In 91 settled defects of a random sample, twelve further random starting structures at each charge that they held lowered the least energy at some Fermi level by over 0.1 eV in 11, in r²SCAN's first supercell. The median of those falls was 0.4 eV (17% of the gap), and the largest 1.9 eV. Counting unstable charges too, 27 of 424 states fell by over 0.1 eV. This record's values include no such further random structures.", "To scale any error here, 0.1 eV is 4.5% of this crystal's gap in HSE06. The tests and other runs of ours that the methods' notes cite mostly used earlier builds of the programs."], "on r²SCAN": ["Aligned by the mean electrostatic potential, HSE06's valence-band top lies 0.49 eV below r²SCAN's, and its conduction-band bottom 0.01 eV above r²SCAN's, whose gap is 1.72 eV with the supercell's settings. Unless it is said below, a deep level stays put while those edges move, so its depth changes by that edge's shift.", "With r²SCAN, VASP also relaxed the states that are stable or nearly so in a larger supercell, of 144 atoms whose images lie 12.7 Å apart, and corrected them likewise. That changed their energies by −0.16 eV at +2, −0.02 eV at +1, +0.04 eV at 0 and −0.02 eV at −1. The results include those changes, while the structures and the relaxation that follows a capture are the first cell's. Any other charge takes the change of the nearest one that was repeated. Counting from the valence-band top, the first cell alone gave (+1/0) at 1.94 eV. A still larger cell might move (+2/+1) by up to as much again, either way.", "No negative state was found to be stable in the gap (though the crossing (0/−1) lies only 0.15 eV inside the conduction band).", "At a charge of 0, with one unpaired electron and 59% of the atoms' spin on one Ir, it has 4 C at 2.02 Å, where Si had 4 C at 1.89 Å. At a charge of +1, it has 4 C at 1.99 Å, where Si had 4 C at 1.89 Å. At a charge of +2, with one unpaired electron and 39% of the atoms' spin on one Ir, it has 4 C at 1.96 Å, where Si had 4 C at 1.89 Å.", "At a charge of 0 the defect can capture a hole from the valence-band top, which frees 2.00 eV. The atoms then move, by 0.6 amu^½ Å in mass-weighted distance, and give 0.26 eV to phonons, so the emission peaks at 1.74 eV. Of that relaxation, 0.10 eV is the correction for the cell's size, mostly for the ions' polarisation beyond it. The motion and its forces are only those within the cell. By the forces that set off that motion, the phonons' mean energy is 86 meV, and so the Huang–Rhys factor is 3.1. That makes the band 0.35 eV wide at half its height in the cold, and 0.37 eV at 300 K. The two states' parabolas cross 2.9 eV up, which is the classical barrier to capture without light. Any error in HSE06's gap passes into these energies. Stiff modes rule the phonons' mean energy, so the Huang–Rhys factor is a lower bound. This isn't the light of a transition within Ir's own d or f shells, which wasn't calculated. In our tests of an earlier version of this method in GaN, emission peaks were 0.15 to 0.9 eV too low, or 4 to 26% of its gap.", "Where Ir has a partly filled d or f shell, its levels are less sure, since r²SCAN misplaces such a shell. That near the valence-band top, and at so high a charge, (+2/+1) may not lie in the gap at all, given the error of the correction for the cell's size.", "With the Fermi level at the valence-band top, the formation energy is 4.10 eV at a charge of +3 and 13.84 eV at −3. By these runs those charges are never stable, and in a larger cell the defect may not keep them.", "The level (+2/+1) lies inside r²SCAN's own valence band, and would leave the gap if it moved with that edge to HSE06's.", "The chemical potentials rest on energies at 0 K in r²SCAN, by our DFT code, of the elements, the host and any competing phases, each relaxed within its symmetry and searched for lower magnetic states in small cells. Those phases were picked from lists of known and predicted crystals by earlier calculations and learned potentials' estimates, so one may have been missed. Unmeasured cells that seem to be only the host with a little of the guest weren't counted."], "on HSE06": ["Our DFT code then relaxed the perfect cell and eight of the defect's structures in HSE06, on the same lattice. The perfect cell's atoms hardly moved. The valence-band top is the perfect cell's highest level, moved by HSE06's step from its k-point to the true top, and the gap of 2.2 eV is HSE06's by our DFT code.", "At each structure's end our DFT code searched for a lower electronic state, with the net spin free. The atoms were held in that search, so it can miss a state that is lower only once they have moved. For the states that count it found none more than 0.03 eV lower.", "With r²SCAN, VASP also relaxed the states that are stable or nearly so in a larger supercell, of 144 atoms whose images lie 12.7 Å apart, and corrected them likewise. That changed their energies by −0.16 eV at +2, −0.02 eV at +1, +0.04 eV at 0 and −0.02 eV at −1. HSE06 wasn't run in that cell, and its energies at those charges are given the same changes. A still larger cell might move a level by up to as much again, either way. Any other charge takes the change of the nearest one that was repeated.", "As the Fermi level rises through the gap, the defect's charge goes from +1 to 0. (+1/0) lies 1.86 eV above the valence-band top and 0.37 eV below the conduction-band bottom. No negative state was found to be stable in the gap (though the crossing (0/−1) lies only 0.02 eV inside the conduction band).", "Counting from the valence-band top, the study from r²SCAN's energies, in the same gap, has (+2/+1) at 0.02 eV; (+1/0) at 2.00 eV.", "At a charge of 0, with one unpaired electron and 35% of the atoms' spin on one Ir, it has 4 C at 1.99 Å, where Si had 4 C at 1.89 Å. At a charge of +1, it has 4 C at 1.97 Å, where Si had 4 C at 1.89 Å.", "The defect's own relaxation in HSE06 gained 0.04 eV at +3, 0.03 eV at +2, 0.02 eV at +1, 0.02 eV at 0, 0.01 eV at −1, 0.01 eV at −2 and 0.01 eV at −3.", "At a charge of 0 the defect can capture a hole from the valence-band top, which frees 1.86 eV. The atoms then move, by 0.6 amu^½ Å in mass-weighted distance, and give 0.29 eV to phonons, so the emission peaks at 1.57 eV. Of that relaxation, 0.11 eV is the correction for the cell's size, mostly for the ions' polarisation beyond it. The motion and its forces are only those within the cell. By the forces that set off that motion, the phonons' mean energy is 87 meV, and so the Huang–Rhys factor is 3.3. That makes the band 0.37 eV wide at half its height in the cold, and 0.39 eV at 300 K. The two states' parabolas cross 2.2 eV up, which is the classical barrier to capture without light. Any error in HSE06's gap passes into these energies. Stiff modes rule the phonons' mean energy, so the Huang–Rhys factor is a lower bound. This isn't the light of a transition within Ir's own d or f shells, which wasn't calculated. This hybrid's light, as it's calculated here, wasn't checked against measurement.", "Where Ir has a partly filled d or f shell, its levels are less sure, since its starting structures and spins come from semilocal functionals, and a hybrid too can misplace such a shell."], "on DD-RSH-CAM": ["Our DFT code then relaxed the perfect cell and eight of the defect's structures in DD-RSH-CAM, on the same lattice. The perfect cell's atoms hardly moved. The valence-band top is the perfect cell's highest level, moved by DD-RSH-CAM's step from its k-point to the true top, and the gap of 2.4 eV is DD-RSH-CAM's by our DFT code. DD-RSH-CAM's share of exact exchange falls from 100% at short range to 15% at long range, which is the inverse of the crystal's electronic permittivity, and is half way between at 0.3 Å.", "At each structure's end our DFT code searched for a lower electronic state, with the net spin free. The atoms were held in that search, so it can miss a state that is lower only once they have moved. For the states that count it found none more than 0.03 eV lower.", "With r²SCAN, VASP also relaxed the states that are stable or nearly so in a larger supercell, of 144 atoms whose images lie 12.7 Å apart, and corrected them likewise. That changed their energies by −0.16 eV at +2, −0.02 eV at +1, +0.04 eV at 0 and −0.02 eV at −1. DD-RSH-CAM wasn't run in that cell, and its energies at those charges are given the same changes. A still larger cell might move a level by up to as much again, either way. Any other charge takes the change of the nearest one that was repeated.", "As the Fermi level rises through the gap, the defect's charge goes from +1 to 0, then −1. (+1/0) lies 2.01 eV above the valence-band top and 0.43 eV below the conduction-band bottom. (0/−1) lies 2.39 eV above the valence-band top and 0.05 eV below the conduction-band bottom.", "Counting from the valence-band top, the study from r²SCAN's energies, in HSE06's gap of 2.2 eV, has (+2/+1) at 0.02 eV; (+1/0) at 2.00 eV. That puts (+2/+1) 2.21 eV and (+1/0) 0.22 eV below HSE06's conduction-band bottom.", "At a charge of −1, with two unpaired electrons and 36% of the atoms' spin on one Ir, it has 4 C at 2.02 Å, where Si had 4 C at 1.89 Å. At a charge of 0, with one unpaired electron and 36% of the atoms' spin on one Ir, it has 4 C at 2.00 Å, where Si had 4 C at 1.89 Å. At a charge of +1, it has 4 C at 1.97 Å, where Si had 4 C at 1.89 Å.", "In DD-RSH-CAM some of the charge is in a band at a charge of +3, so that state is left out.", "The defect's own relaxation in DD-RSH-CAM gained 0.02 eV at +2, 0.02 eV at +1, 0.02 eV at 0, 0.01 eV at −1, 0.01 eV at −2 and 0.01 eV at −3.", "At a charge of 0 the defect can capture a hole from the valence-band top, which frees 2.01 eV. The atoms then move, by 0.6 amu^½ Å in mass-weighted distance, and give 0.27 eV to phonons, so the emission peaks at 1.74 eV. Of that relaxation, 0.10 eV is the correction for the cell's size, mostly for the ions' polarisation beyond it. The motion and its forces are only those within the cell. By the forces that set off that motion, the phonons' mean energy is 87 meV, and so the Huang–Rhys factor is 3.1. That makes the band 0.36 eV wide at half its height in the cold, and 0.37 eV at 300 K. The two states' parabolas cross 2.8 eV up, which is the classical barrier to capture without light. Any error in DD-RSH-CAM's gap passes into these energies. Stiff modes rule the phonons' mean energy, so the Huang–Rhys factor is a lower bound. This isn't the light of a transition within Ir's own d or f shells, which wasn't calculated. This hybrid's light, as it's calculated here, wasn't checked against measurement.", "Where Ir has a partly filled d or f shell, its levels are less sure, since its starting structures and spins come from semilocal functionals, and a hybrid too can misplace such a shell.", "The level (0/−1) lies so near the conduction-band bottom that the charge −1 may not be stable."]}, "run_times": ["HSE06 single point, with a search for lower states, in our DFT code, 2 runs (72 atoms): 85 to 129 s each on 8 vCPUs (AMD EPYC, Intel Xeon).", "HSE06 relaxation, with a search for lower states, in our DFT code (72 atoms): 34 s on 8 vCPUs (AMD EPYC).", "HSE06 band edges of the host in our DFT code (2 atoms): 5 s on 16 vCPUs (AMD EPYC).", "HSE06 relaxation, with a search for lower states, in our DFT code, 8 runs (72 atoms): 12 to 35 s each on one H200.", "DD-RSH-CAM single point, with a search for lower states, in our DFT code, 2 runs (72 atoms): 107 to 151 s each on 8 vCPUs (AMD EPYC, Intel Xeon).", "DD-RSH-CAM relaxation, with a search for lower states, in our DFT code (72 atoms): 48 s on 8 vCPUs (AMD EPYC).", "DD-RSH-CAM band edges of the host in our DFT code (2 atoms): 7 s on 16 vCPUs (AMD EPYC).", "DD-RSH-CAM relaxation, with a search for lower states, in our DFT code, 8 runs (72 atoms): 21 to 56 s each on one H200.", "HSE06 single point of a reference in our DFT code, 2 runs (1 to 2 atoms): 7 to 13 s each on 8 vCPUs (AMD EPYC).", "r²SCAN single point, with a search for lower states, in our DFT code, 4 runs (72 atoms): 28 to 127 s each on 8 vCPUs (AMD EPYC, Intel Xeon).", "r²SCAN single point of a reference in our DFT code, 2 runs (1 to 2 atoms): 2 to 5 s each on 8 vCPUs (AMD EPYC).", "G₀W₀ of the host in our DFT code (2 atoms): 6 s on 16 vCPUs (AMD EPYC).", "G₀W₀ of a doped supercell in our DFT code (72 atoms): 102 s on 16 vCPUs (Intel Xeon)."]}